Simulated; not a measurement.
{"formula": "Mn4Co3Ru", "space_group": "Pmmm", "property": "relaxed structure and formation energy", "method": {"name": "r²SCAN", "program": "dft", "known_error": "On magnetic metals in our tests, it missed measured formation enthalpies by 0.08 eV per atom and volumes by 2% on average. Its competing phases and elements may have used any of our builds. Put on one zero, their energies agreed within 0.13 meV per atom in nine of ten, but about one magnetic run in fifty ended in another state."}, "notes": ["A learned potential took the relaxation's first steps, and DFT finished it. No distortion of lower symmetry was looked for, except any that an order of spins or orbitals brings, so the crystal may be unstable against one.", "The hull is built from a list of measured and predicted phases of these elements, in the same method. Most of those were relaxed by a learned potential and then loosely by DFT, which in a few left the potential's cell as it was.", "In our tests the cohesive energies of 22 transition metals missed by 0.4 eV per atom on average, and a compound carries its elements' errors in proportion.", "The states at the Fermi level are averaged over about 0.1 eV.", "A label such as Mn1 counts that element's sites, in the structure's order.", "The formation energy is relative to antiferromagnetic δ-Mn (lower in r²SCAN than its usual form), ferromagnetic fcc Co (lower in r²SCAN than its usual form) and hcp Ru.", "Our list of phases has no other structure of this formula, so none was compared.", "r²SCAN puts the magnetic metals Cr, Fe and Co too low in energy beside many of their compounds, so one that has been made can seem unstable, most of all where that element is among its competing phases. In our tests, the formation energies of CoSb, Co₂P, Zr₂Co, HfCo₂, FeGe, FeSi and Cr₃Si lay about 0.1 to 0.2 eV per atom above measured ones, but those of Pt's alloys with Cr or Fe (CrPt₃, FePt, FePt₃ and Fe₃Pt) lay about as far below.", "r²SCAN can give a metal moments that are too large, or that the real one lacks, and can choose the wrong order.", "r²SCAN's large moments on Mn made several metals' volumes over 5% too large in our tests."], "values": {"formation_energy_eV_per_atom": -0.092, "energy_above_hull_meV_per_atom": 88, "cohesive_energy_eV_per_atom": 4.27, "band_gap_eV": 0.0, "states_at_fermi_level_per_eV_per_atom": 0.76, "unenhanced_sommerfeld_coefficient_mJ_per_K2_per_mol_of_atoms": 1.79, "density_g_per_cm3": 8.6, "volume_Å3_per_atom": 12.01, "magnetic_order": "ferromagnetic", "kind_of_order_is_decided_in_this_method": true, "net_moment_μB_per_formula_unit": 15.37, "dimensions_of_bonding": 3, "is_polar": false, "nearest_neighbours_Å": {"Mn–Co": 2.44, "Mn–Ru": 2.5}, "neighbours": {"Mn1": "8 Co (4 at 2.49 and 4 at 2.50 Å) and 6 Mn (4 at 2.84 and 2 at 2.87 Å)", "Mn2": "4 Ru at 2.50 Å, 4 Co at 2.51 Å and 6 Mn (2 at 2.87 and 4 at 2.95 Å)", "Mn3": "6 Co (2 at 2.44 and 4 at 2.50 Å), 2 Ru at 2.56 Å and 6 Mn (2 at 2.84, 2 at 2.87 and 2 at 2.95 Å)", "Co1": "8 Mn (4 at 2.44 and 4 at 2.50 Å) and 6 Co (2 at 2.87 and 4 at 2.88 Å)", "Co2": "8 Mn (2 at 2.49, 4 at 2.50 and 2 at 2.51 Å), 4 Co (2 at 2.87 and 2 at 2.88 Å) and 2 Ru at 2.90 Å", "Ru": "8 Mn (4 at 2.50 and 4 at 2.56 Å), 2 Ru at 2.87 Å and 4 Co at 2.90 Å"}, "lowest_mixture_of_other_formulas": [{"formula": "Mn2Co", "space_group": "I4/mmm", "share_of_atoms": 0.625, "formation_energy_eV_per_atom": -0.227, "structure_is_from": "our own calculations"}, {"formula": "MnCo2", "space_group": "Cmmm", "share_of_atoms": 0.25, "formation_energy_eV_per_atom": -0.151, "structure_is_from": "our own calculations"}, {"formula": "Ru", "share_of_atoms": 0.125}], "energy_above_that_mixture_meV_per_atom": 88}, "structure": {"cell": {"a": 2.869, "b": 4.099, "c": 8.173}, "sites": [["Mn", "1a", 0, 0, 0], ["Mn", "1c", 0, 0, 0.5], ["Mn", "2r", 0, 0.5, 0.2412], ["Co", "1f", 0.5, 0.5, 0], ["Co", "2s", 0.5, 0, 0.2484], ["Ru", "1h", 0.5, 0.5, 0.5]], "relaxed_in": "r²SCAN", "before_relaxation": {"source": "a calculated one from the Alexandria database", "space_group": "Pmmm", "cell": {"a": 2.884, "b": 4.115, "c": 8.189}, "sites": [["Mn", "1a", 0, 0, 0], ["Mn", "1c", 0, 0, 0.5], ["Mn", "2r", 0, 0.5, 0.2422], ["Co", "1f", 0.5, 0.5, 0], ["Co", "2s", 0.5, 0, 0.2478], ["Ru", "1h", 0.5, 0.5, 0.5]]}}, "run_times": {"relaxation_and_ground_state": ["The learned potential PET-OMat, first guess at the structure, which DFT may not use (8 atoms): 9 s on 4 vCPUs (AMD EPYC).", "r²SCAN single point, 18 runs (8 atoms, spin-polarised): from 11 s (80 k-points) to 72 s (448 k-points, light settings) on 4 vCPUs (AMD EPYC), summing to 8.2 min.", "r²SCAN single point, 29 runs (spin-polarised): from 12 s (16 atoms, 224 k-points, light settings) to 67 s (16 atoms, 256 k-points, light settings) on 16 vCPUs (AMD EPYC), summing to 14 min.", "r²SCAN relaxation, 7 runs (spin-polarised): from 13 s (8 atoms, 392 k-points, 5 steps) to 38 s (16 atoms, 224 k-points, 6 steps) on 16 vCPUs (AMD EPYC), summing to 2.5 min.", "r²SCAN single point, with its SCF unconverged (8 atoms, 448 k-points, spin-polarised, light settings): 3.8 min on 4 vCPUs (AMD EPYC).", "r²SCAN single point (8 atoms, 448 k-points, spin-polarised, light settings): 73 s on 16 vCPUs (AMD EPYC).", "r²SCAN single point (8 atoms, 448 k-points, spin-polarised, light settings): 3.6 min on 4 vCPUs (AMD EPYC).", "r²SCAN single point with band energies (8 atoms, 900 k-points, bands at 380 k-points, spin-polarised): 26 s on 16 vCPUs (AMD EPYC).", "Together these used 5.9 vCPU-hours."]}}